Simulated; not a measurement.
{"formula": "CsKPo", "space_group": "P4/nmm", "property": "relaxed structure and formation energy", "method": {"name": "r²SCAN+rVV10", "program": "our DFT code", "known_error": "On compounds with a large volume per atom in our tests, it missed measured formation enthalpies by 0.06 eV per atom and volumes by 1.7% on average."}, "notes": ["A learned potential took the relaxation's first steps, and DFT finished it. No distortion of lower symmetry was looked for, except any that an order of spins or orbitals brings, so the crystal may be unstable against one.", "The values with spin–orbit coupling rest on a further run, with no atom moved. All the others leave it out. In our tests on six compounds, our DFT code and VASP differed by 0.01 eV per atom on average in the coupling's effect on the formation energy.", "The hull is built from a list of measured and predicted phases of these elements, in the same method. Most of those were relaxed by a learned potential and then loosely by DFT, which in a few left the potential's cell as it was.", "Without spin–orbit coupling, which lowers free atoms of Tl, Pb, Bi and Po, the cohesive energy is too high.", "The density takes Po's mass number as 209.", "The formation energy is relative to bcc Cs, bcc K and simple cubic Po.", "Nearly all the compounds of Po from which the hull is built are copies of like elements' compounds, so a missing competing phase is likelier than usual.", "Polonium has no stable isotope, so this crystal is radioactive.", "Without spin–orbit coupling, the gap in r²SCAN+rVV10 of a compound of Pb, Bi or Po can be far wider than the real one, as it is in PbTe and Bi₂Te₃.", "With spin–orbit coupling a gap in r²SCAN+rVV10 is usually too narrow, so it needn't be nearer the real one than the gap without."], "structure": {"origin_choice": 2, "cell": {"a": 5.623, "c": 9.317}, "sites": [["Cs", "2c", 0.25, 0.25, 0.3553], ["K", "2a", 0.75, 0.25, 0], ["Po", "2c", 0.25, 0.25, 0.7693]], "relaxed_in": "r²SCAN+rVV10", "before_relaxation": {"source": "a guess, made by putting other elements into another crystal's structure, with its cell estimated from like compounds, by learned potentials and a fit to DFT's volumes", "space_group": "P4/nmm", "origin_choice": 2, "cell": {"a": 5.672, "c": 9.317}, "sites": [["Cs", "2c", 0.25, 0.25, 0.356], ["K", "2a", 0.75, 0.25, 0], ["Po", "2c", 0.25, 0.25, 0.7677]]}}, "values": {"formation_energy_eV_per_atom": -1.115, "energy_above_hull_meV_per_atom": 22, "cohesive_energy_eV_per_atom": 2.5, "band_gap_eV": 1.92, "gap_is_direct": true, "least_direct_gap_eV": 1.92, "density_g_per_cm3": 4.3, "volume_Å3_per_atom": 49.1, "magnetic_order": "none", "formation_energy_with_spin_orbit_eV_per_atom": -1.05, "band_gap_with_spin_orbit_eV": 1.33, "least_direct_gap_with_spin_orbit_eV": 1.33, "dimensions_of_bonding": 3, "is_polar": false, "nearest_neighbours_Å": {"K–Po": 3.54, "Cs–Po": 3.86}, "neighbours": {"Cs": "5 Po (1 at 3.86 and 4 at 4.14 Å), 4 K at 4.34 Å and 4 Cs at 4.80 Å", "K": "4 Po at 3.54 Å, 4 K at 3.98 Å and 4 Cs at 4.34 Å [cuboctahedron]", "Po": "4 K at 3.54 Å and 5 Cs (1 at 3.86 and 4 at 4.14 Å)"}, "lowest_mixture_of_other_formulas": [{"formula": "CsK3Po2", "space_group": "Pmc2_1", "share_of_atoms": 0.667, "formation_energy_eV_per_atom": -1.096, "structure_is_by_analogy": true}, {"formula": "Cs2Po", "space_group": "P6_3/mmc", "share_of_atoms": 0.333, "formation_energy_eV_per_atom": -1.135, "structure_is_by_analogy": true}], "energy_above_that_mixture_meV_per_atom": -6}, "notes_on_the_results": {"notes": ["The crystal lies 22 meV per atom above another structure of this formula, one built by analogy with a form of CsKTe, in space group Pnma. That structure has a formation energy of −1.137 eV per atom and 48.2 Å³ per atom, and is listed with 12 atoms in its primitive cell. On its own mesh of k-points, that structure's gap is 2.0 eV in r²SCAN+rVV10.", "The relaxed crystal is itself among the listed phases, one built by analogy with a form of CsNaTe.", "No moments survive from a start with parallel spins.", "The band gap is direct, at Γ."]}, "run_times": {"relaxation_and_ground_state": ["The learned potential PET-MAD, first guess at the structure, which DFT may not use (6 atoms): 12 s on 4 vCPUs (Intel Xeon).", "Our DFT code, r²SCAN+rVV10 single point, 2 runs (6 atoms, 36 k-points): 13 s and 44 s (spin-polarised) on 4 vCPUs (Intel Xeon).", "Our DFT code, r²SCAN+rVV10 relaxation, 2 runs (6 atoms): 45 s (128 k-points, 2 steps) and 2.0 min (36 k-points, 14 steps) on 4 vCPUs (Intel Xeon).", "Our DFT code, r²SCAN+rVV10 single point with band energies, 2 runs (6 atoms, 36 k-points): 13 s (bands at 3 k-points) and 18 s (bands at 43 k-points) on 4 vCPUs (Intel Xeon).", "Our DFT code, r²SCAN+rVV10+SOC single point with band energies, 2 runs (6 atoms, 36 k-points): 27 s (bands at 9 k-points) and 89 s (with a search for the band edges over many further k-points) on 16 vCPUs (Intel Xeon).", "Together these used 49 vCPU-minutes."]}}